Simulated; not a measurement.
{"series": "on several surfaces: tBuOH replaces a surface OH with OtBu, releasing H₂O", "what_changes": "the surface", "about": "These values are gathered from the members' own records, and the series may have further members that aren't given here. A pair of members is compared in the methods that have both. The methods disagree on it if two put it in opposite orders, each by more than any stated margin, and it's otherwise too close to tell if one is within that margin. Signs are counted likewise. A percentage is null where the mean size is within the margin. Agreement between methods doesn't show that they're right.", "quantities": [{"quantity": "the barrier from the lowest earlier minimum on the surface to the saddle, in eV", "methods_and_checks": [{"for": ["hydroxylated monoclinic HfO₂(-111), with 2.3 terminal OH and 2.3 bridging OH per nm²", "hydroxylated α-Al₂O₃(0001), with 15.3 bridging OH per nm²"], "about": "Plane-wave PAW DFT on slabs in VASP 6.6.1, with no zero-point terms. A learned potential proposed the structures, r²SCAN+rVV10 converged them, and any other method is a single point on those. This sort of step hasn't been checked against measurements. Where 17 of our saddles' energies from the gas were set against experiments, mostly for small molecules on silicon and metals, r²SCAN+rVV10 was off by 0.38 eV on average (70% of their mean size), and too low in 16. On the same structures the error was 0.30 eV (55%) in rev-vdW-DF2, 0.28 eV (51%) in RPBE. These checks, and any counts of repeated searches, are from calculations in our DFT code, another code. On our DFT code's structures for 81 cases, VASP's barriers and energies differed from that code's by a mean 0.016 eV in r²SCAN+rVV10 (1.4% of their mean size), by 0.009 eV or less in HSE06-D3(BJ) and RPBE (under 1%), and by 0.031 eV in rev-vdW-DF2 (3%). In the 38 quickest of 64 cases that were repeated whole, r²SCAN+rVV10's values differed by a median 0.013 eV (1%). But three of those searches ended with another path or site, and had values up to fourfold, or 1.5 eV, apart. RPBE has no dispersion term, so can put a state that dispersion binds, as it does a large adsorbed molecule, far too high. The methods' agreement is therefore also counted without it."}, {"for": ["α-cristobalite SiO₂(101) with 4.9 single silanols per nm²"], "about": "Plane-wave PAW DFT on slabs in VASP 6.6.1, with no zero-point terms. A learned potential proposed the structures, r²SCAN+rVV10 converged them, and any other method is a single point on those. This sort of step hasn't been checked against measurements. Where 17 of our saddles' energies from the gas were set against experiments, mostly for small molecules on silicon and metals, r²SCAN+rVV10 was off by 0.38 eV on average (70% of their mean size), and too low in 16. On the same structures the error was 0.30 eV (55%) in rev-vdW-DF2, 0.28 eV (51%) in RPBE. These checks, and any counts of repeated searches, are from calculations in our DFT code, another code. On our DFT code's structures for 81 cases, VASP's barriers and energies differed from that code's by a mean 0.016 eV in r²SCAN+rVV10 (1.4% of their mean size), by 0.009 eV or less in HSE06-D3(BJ) and RPBE (under 1%), and by 0.031 eV in rev-vdW-DF2 (3%). In the 38 quickest of 64 cases that were repeated whole, r²SCAN+rVV10's values differed by a median 0.013 eV (1%). But three of those searches ended with another path or site, and had values up to fourfold, or 1.5 eV, apart. RPBE has no dispersion term, so can put a state that dispersion binds, as it does a large adsorbed molecule, far too high. The methods' agreement is therefore also counted without it. A value “on a cluster” is a hybrid's on the slab, corrected to the named method on a cluster that is cut from it, and so isn't independent of that hybrid's."}], "members": [{"member": "hydroxylated monoclinic HfO₂(-111), with 2.3 terminal OH and 2.3 bridging OH per nm²", "note": "Its own record lists a doubt. It counts from the gas bound at another site.", "r²SCAN+rVV10": 0.44, "HSE06-D3(BJ)": 0.46, "rev-vdW-DF2": 0.41, "RPBE": 0.45}, {"member": "hydroxylated α-Al₂O₃(0001), with 15.3 bridging OH per nm²", "note": "Its value was withheld."}, {"member": "α-cristobalite SiO₂(101) with 4.9 single silanols per nm²", "r²SCAN+rVV10": 1.54, "CCSD(T) on a cluster": 1.7, "HSE06-D3(BJ)": 1.6, "rev-vdW-DF2": 1.47, "RPBE": 1.99, "ωB97M-V on a cluster": 1.6}], "agreement": {"margin": 0.03, "all methods but RPBE and CCSD(T) on a cluster and ωB97M-V on a cluster": {"on_each_member's_sign": {"agree": 2, "disagree": 0}, "on_each_pair's_order": {"agree": 1, "disagree": 0}}, "all methods": {"on_each_member's_sign": {"agree": 2, "disagree": 0}, "on_each_pair's_order": {"agree": 1, "disagree": 0}}, "HSE06-D3(BJ) against r²SCAN+rVV10": {"on_each_member's_sign": {"agree": 2, "disagree": 0}, "on_each_pair's_order": {"agree": 1, "disagree": 0}, "mean_difference": 0.04, "mean_absolute_difference_as_percent_of_the_mean_size": 4.0, "mean_absolute_difference_in_changes_between_members_as_percent_of_their_mean_size": 3.6}, "rev-vdW-DF2 against r²SCAN+rVV10": {"on_each_member's_sign": {"agree": 2, "disagree": 0}, "on_each_pair's_order": {"agree": 1, "disagree": 0}, "mean_difference": -0.05, "mean_absolute_difference_as_percent_of_the_mean_size": 5.1, "mean_absolute_difference_in_changes_between_members_as_percent_of_their_mean_size": 3.6}, "RPBE against r²SCAN+rVV10": {"on_each_member's_sign": {"agree": 2, "disagree": 0}, "on_each_pair's_order": {"agree": 1, "disagree": 0}, "mean_difference": 0.23, "mean_absolute_difference_as_percent_of_the_mean_size": 23.2, "mean_absolute_difference_in_changes_between_members_as_percent_of_their_mean_size": 40.0}}}, {"quantity": "the largest rise on the whole way from the reactants to the products, any desorption included, in eV", "methods_and_checks": [{"for": ["hydroxylated monoclinic HfO₂(-111), with 2.3 terminal OH and 2.3 bridging OH per nm²", "hydroxylated α-Al₂O₃(0001), with 15.3 bridging OH per nm²"], "about": "Plane-wave PAW DFT on slabs in VASP 6.6.1, with no zero-point terms. A learned potential proposed the structures, r²SCAN+rVV10 converged them, and any other method is a single point on those. This sort of step hasn't been checked against measurements. Where 17 of our saddles' energies from the gas were set against experiments, mostly for small molecules on silicon and metals, r²SCAN+rVV10 was off by 0.38 eV on average (70% of their mean size), and too low in 16. On the same structures the error was 0.30 eV (55%) in rev-vdW-DF2, 0.28 eV (51%) in RPBE. These checks, and any counts of repeated searches, are from calculations in our DFT code, another code. On our DFT code's structures for 81 cases, VASP's barriers and energies differed from that code's by a mean 0.016 eV in r²SCAN+rVV10 (1.4% of their mean size), by 0.009 eV or less in HSE06-D3(BJ) and RPBE (under 1%), and by 0.031 eV in rev-vdW-DF2 (3%). In the 38 quickest of 64 cases that were repeated whole, r²SCAN+rVV10's values differed by a median 0.013 eV (1%). But three of those searches ended with another path or site, and had values up to fourfold, or 1.5 eV, apart. RPBE has no dispersion term, so can put a state that dispersion binds, as it does a large adsorbed molecule, far too high. The methods' agreement is therefore also counted without it."}, {"for": ["α-cristobalite SiO₂(101) with 4.9 single silanols per nm²"], "about": "Plane-wave PAW DFT on slabs in VASP 6.6.1, with no zero-point terms. A learned potential proposed the structures, r²SCAN+rVV10 converged them, and any other method is a single point on those. This sort of step hasn't been checked against measurements. Where 17 of our saddles' energies from the gas were set against experiments, mostly for small molecules on silicon and metals, r²SCAN+rVV10 was off by 0.38 eV on average (70% of their mean size), and too low in 16. On the same structures the error was 0.30 eV (55%) in rev-vdW-DF2, 0.28 eV (51%) in RPBE. These checks, and any counts of repeated searches, are from calculations in our DFT code, another code. On our DFT code's structures for 81 cases, VASP's barriers and energies differed from that code's by a mean 0.016 eV in r²SCAN+rVV10 (1.4% of their mean size), by 0.009 eV or less in HSE06-D3(BJ) and RPBE (under 1%), and by 0.031 eV in rev-vdW-DF2 (3%). In the 38 quickest of 64 cases that were repeated whole, r²SCAN+rVV10's values differed by a median 0.013 eV (1%). But three of those searches ended with another path or site, and had values up to fourfold, or 1.5 eV, apart. RPBE has no dispersion term, so can put a state that dispersion binds, as it does a large adsorbed molecule, far too high. The methods' agreement is therefore also counted without it. A value “on a cluster” is a hybrid's on the slab, corrected to the named method on a cluster that is cut from it, and so isn't independent of that hybrid's."}], "members": [{"member": "hydroxylated monoclinic HfO₂(-111), with 2.3 terminal OH and 2.3 bridging OH per nm²", "note": "Its own record lists a doubt. It counts from the gas bound at another site.", "r²SCAN+rVV10": 1.41, "HSE06-D3(BJ)": 1.26, "rev-vdW-DF2": 1.22, "RPBE": 0.5}, {"member": "hydroxylated α-Al₂O₃(0001), with 15.3 bridging OH per nm²", "note": "Its value was withheld."}, {"member": "α-cristobalite SiO₂(101) with 4.9 single silanols per nm²", "r²SCAN+rVV10": 1.54, "CCSD(T) on a cluster": 1.7, "HSE06-D3(BJ)": 1.6, "rev-vdW-DF2": 1.47, "RPBE": 1.99, "ωB97M-V on a cluster": 1.6}], "agreement": {"margin": 0.03, "all methods but RPBE and CCSD(T) on a cluster and ωB97M-V on a cluster": {"on_each_member's_sign": {"agree": 2, "disagree": 0}, "on_each_pair's_order": {"agree": 1, "disagree": 0}}, "all methods": {"on_each_member's_sign": {"agree": 2, "disagree": 0}, "on_each_pair's_order": {"agree": 1, "disagree": 0}}, "HSE06-D3(BJ) against r²SCAN+rVV10": {"on_each_member's_sign": {"agree": 2, "disagree": 0}, "on_each_pair's_order": {"agree": 1, "disagree": 0}, "mean_difference": -0.045, "mean_absolute_difference_as_percent_of_the_mean_size": 7.1, "mean_absolute_difference_in_changes_between_members_as_percent_of_their_mean_size": 161.5}, "rev-vdW-DF2 against r²SCAN+rVV10": {"on_each_member's_sign": {"agree": 2, "disagree": 0}, "on_each_pair's_order": {"agree": 1, "disagree": 0}, "mean_difference": -0.13, "mean_absolute_difference_as_percent_of_the_mean_size": 8.8, "mean_absolute_difference_in_changes_between_members_as_percent_of_their_mean_size": 92.3}, "RPBE against r²SCAN+rVV10": {"on_each_member's_sign": {"agree": 2, "disagree": 0}, "on_each_pair's_order": {"agree": 1, "disagree": 0}, "mean_difference": -0.23, "mean_absolute_difference_as_percent_of_the_mean_size": 46.1, "mean_absolute_difference_in_changes_between_members_as_percent_of_their_mean_size": 1046.2}}}, {"quantity": "the saddle's energy from the gas, in eV", "methods_and_checks": [{"for": ["hydroxylated monoclinic HfO₂(-111), with 2.3 terminal OH and 2.3 bridging OH per nm²", "hydroxylated α-Al₂O₃(0001), with 15.3 bridging OH per nm²"], "about": "Plane-wave PAW DFT on slabs in VASP 6.6.1, with no zero-point terms. A learned potential proposed the structures, r²SCAN+rVV10 converged them, and any other method is a single point on those. This sort of step hasn't been checked against measurements. Where 17 of our saddles' energies from the gas were set against experiments, mostly for small molecules on silicon and metals, r²SCAN+rVV10 was off by 0.38 eV on average (70% of their mean size), and too low in 16. On the same structures the error was 0.30 eV (55%) in rev-vdW-DF2, 0.28 eV (51%) in RPBE. These checks, and any counts of repeated searches, are from calculations in our DFT code, another code. On our DFT code's structures for 81 cases, VASP's barriers and energies differed from that code's by a mean 0.016 eV in r²SCAN+rVV10 (1.4% of their mean size), by 0.009 eV or less in HSE06-D3(BJ) and RPBE (under 1%), and by 0.031 eV in rev-vdW-DF2 (3%). In the 38 quickest of 64 cases that were repeated whole, r²SCAN+rVV10's values differed by a median 0.013 eV (1%). But three of those searches ended with another path or site, and had values up to fourfold, or 1.5 eV, apart. RPBE has no dispersion term, so can put a state that dispersion binds, as it does a large adsorbed molecule, far too high. The methods' agreement is therefore also counted without it."}, {"for": ["α-cristobalite SiO₂(101) with 4.9 single silanols per nm²"], "about": "Plane-wave PAW DFT on slabs in VASP 6.6.1, with no zero-point terms. A learned potential proposed the structures, r²SCAN+rVV10 converged them, and any other method is a single point on those. This sort of step hasn't been checked against measurements. Where 17 of our saddles' energies from the gas were set against experiments, mostly for small molecules on silicon and metals, r²SCAN+rVV10 was off by 0.38 eV on average (70% of their mean size), and too low in 16. On the same structures the error was 0.30 eV (55%) in rev-vdW-DF2, 0.28 eV (51%) in RPBE. These checks, and any counts of repeated searches, are from calculations in our DFT code, another code. On our DFT code's structures for 81 cases, VASP's barriers and energies differed from that code's by a mean 0.016 eV in r²SCAN+rVV10 (1.4% of their mean size), by 0.009 eV or less in HSE06-D3(BJ) and RPBE (under 1%), and by 0.031 eV in rev-vdW-DF2 (3%). In the 38 quickest of 64 cases that were repeated whole, r²SCAN+rVV10's values differed by a median 0.013 eV (1%). But three of those searches ended with another path or site, and had values up to fourfold, or 1.5 eV, apart. RPBE has no dispersion term, so can put a state that dispersion binds, as it does a large adsorbed molecule, far too high. The methods' agreement is therefore also counted without it. A value “on a cluster” is a hybrid's on the slab, corrected to the named method on a cluster that is cut from it, and so isn't independent of that hybrid's."}], "members": [{"member": "hydroxylated monoclinic HfO₂(-111), with 2.3 terminal OH and 2.3 bridging OH per nm²", "note": "Its own record lists a doubt.", "r²SCAN+rVV10": -1.05, "HSE06-D3(BJ)": -0.99, "rev-vdW-DF2": -0.87, "RPBE": 0.27}, {"member": "hydroxylated α-Al₂O₃(0001), with 15.3 bridging OH per nm²", "note": "Its value was withheld."}, {"member": "α-cristobalite SiO₂(101) with 4.9 single silanols per nm²", "r²SCAN+rVV10": 0.57, "CCSD(T) on a cluster": 0.76, "HSE06-D3(BJ)": 0.66, "rev-vdW-DF2": 0.57, "RPBE": 1.65, "ωB97M-V on a cluster": 0.66}], "agreement": {"margin": 0.03, "all methods but RPBE and CCSD(T) on a cluster and ωB97M-V on a cluster": {"on_each_member's_sign": {"agree": 2, "disagree": 0}, "on_each_pair's_order": {"agree": 1, "disagree": 0}}, "all methods": {"on_each_member's_sign": {"agree": 1, "disagree": 1}, "on_each_pair's_order": {"agree": 1, "disagree": 0}}, "HSE06-D3(BJ) against r²SCAN+rVV10": {"on_each_member's_sign": {"agree": 2, "disagree": 0}, "on_each_pair's_order": {"agree": 1, "disagree": 0}, "mean_difference": 0.075, "mean_absolute_difference_as_percent_of_the_mean_size": 9.3, "mean_absolute_difference_in_changes_between_members_as_percent_of_their_mean_size": 1.9}, "rev-vdW-DF2 against r²SCAN+rVV10": {"on_each_member's_sign": {"agree": 2, "disagree": 0}, "on_each_pair's_order": {"agree": 1, "disagree": 0}, "mean_difference": 0.09, "mean_absolute_difference_as_percent_of_the_mean_size": 11.1, "mean_absolute_difference_in_changes_between_members_as_percent_of_their_mean_size": 11.1}, "RPBE against r²SCAN+rVV10": {"on_each_member's_sign": {"agree": 1, "disagree": 1}, "on_each_pair's_order": {"agree": 1, "disagree": 0}, "mean_difference": 1.2, "mean_absolute_difference_as_percent_of_the_mean_size": 148.1, "mean_absolute_difference_in_changes_between_members_as_percent_of_their_mean_size": 14.8}}}, {"quantity": "the adsorption energy, in eV", "methods_and_checks": [{"for": ["hydroxylated monoclinic HfO₂(-111), with 2.3 terminal OH and 2.3 bridging OH per nm²", "hydroxylated α-Al₂O₃(0001), with 15.3 bridging OH per nm²"], "about": "Plane-wave PAW DFT on slabs in VASP 6.6.1, with no zero-point terms. A learned potential proposed the structures, r²SCAN+rVV10 converged them, and any other method is a single point on those. This sort of step hasn't been checked against measurements. Where 17 of our saddles' energies from the gas were set against experiments, mostly for small molecules on silicon and metals, r²SCAN+rVV10 was off by 0.38 eV on average (70% of their mean size), and too low in 16. On the same structures the error was 0.30 eV (55%) in rev-vdW-DF2, 0.28 eV (51%) in RPBE. These checks, and any counts of repeated searches, are from calculations in our DFT code, another code. On our DFT code's structures for 81 cases, VASP's barriers and energies differed from that code's by a mean 0.016 eV in r²SCAN+rVV10 (1.4% of their mean size), by 0.009 eV or less in HSE06-D3(BJ) and RPBE (under 1%), and by 0.031 eV in rev-vdW-DF2 (3%). In the 38 quickest of 64 cases that were repeated whole, r²SCAN+rVV10's values differed by a median 0.013 eV (1%). But three of those searches ended with another path or site, and had values up to fourfold, or 1.5 eV, apart. RPBE has no dispersion term, so can put a state that dispersion binds, as it does a large adsorbed molecule, far too high. The methods' agreement is therefore also counted without it."}, {"for": ["α-cristobalite SiO₂(101) with 4.9 single silanols per nm²"], "about": "Plane-wave PAW DFT on slabs in VASP 6.6.1, with no zero-point terms. A learned potential proposed the structures, r²SCAN+rVV10 converged them, and any other method is a single point on those. This sort of step hasn't been checked against measurements. Where 17 of our saddles' energies from the gas were set against experiments, mostly for small molecules on silicon and metals, r²SCAN+rVV10 was off by 0.38 eV on average (70% of their mean size), and too low in 16. On the same structures the error was 0.30 eV (55%) in rev-vdW-DF2, 0.28 eV (51%) in RPBE. These checks, and any counts of repeated searches, are from calculations in our DFT code, another code. On our DFT code's structures for 81 cases, VASP's barriers and energies differed from that code's by a mean 0.016 eV in r²SCAN+rVV10 (1.4% of their mean size), by 0.009 eV or less in HSE06-D3(BJ) and RPBE (under 1%), and by 0.031 eV in rev-vdW-DF2 (3%). In the 38 quickest of 64 cases that were repeated whole, r²SCAN+rVV10's values differed by a median 0.013 eV (1%). But three of those searches ended with another path or site, and had values up to fourfold, or 1.5 eV, apart. RPBE has no dispersion term, so can put a state that dispersion binds, as it does a large adsorbed molecule, far too high. The methods' agreement is therefore also counted without it. A value “on a cluster” is a hybrid's on the slab, corrected to the named method on a cluster that is cut from it, and so isn't independent of that hybrid's."}], "members": [{"member": "hydroxylated monoclinic HfO₂(-111), with 2.3 terminal OH and 2.3 bridging OH per nm²", "note": "Its own record lists a doubt.", "r²SCAN+rVV10": -1.5, "HSE06-D3(BJ)": -1.45, "rev-vdW-DF2": -1.28, "RPBE": -0.19}, {"member": "hydroxylated α-Al₂O₃(0001), with 15.3 bridging OH per nm²", "note": "Its own record lists a doubt. Its largest rise ends at a product far above its lowest.", "r²SCAN+rVV10": -0.87, "HSE06-D3(BJ)": -0.88, "rev-vdW-DF2": -0.82, "RPBE": -0.12}, {"member": "α-cristobalite SiO₂(101) with 4.9 single silanols per nm²", "r²SCAN+rVV10": -0.97, "CCSD(T) on a cluster": -0.94, "HSE06-D3(BJ)": -0.94, "rev-vdW-DF2": -0.9, "RPBE": -0.34, "ωB97M-V on a cluster": -0.94}], "agreement": {"margin": 0.03, "all methods but RPBE and CCSD(T) on a cluster and ωB97M-V on a cluster": {"on_each_member's_sign": {"agree": 3, "disagree": 0}, "on_each_pair's_order": {"agree": 3, "disagree": 0}}, "all methods": {"on_each_member's_sign": {"agree": 3, "disagree": 0}, "on_each_pair's_order": {"agree": 2, "disagree": 1}}, "HSE06-D3(BJ) against r²SCAN+rVV10": {"on_each_member's_sign": {"agree": 3, "disagree": 0}, "on_each_pair's_order": {"agree": 3, "disagree": 0}, "mean_difference": 0.0233, "mean_absolute_difference_as_percent_of_the_mean_size": 2.7, "mean_absolute_difference_in_changes_between_members_as_percent_of_their_mean_size": 9.5}, "rev-vdW-DF2 against r²SCAN+rVV10": {"on_each_member's_sign": {"agree": 3, "disagree": 0}, "on_each_pair's_order": {"agree": 3, "disagree": 0}, "mean_difference": 0.113, "mean_absolute_difference_as_percent_of_the_mean_size": 10.2, "mean_absolute_difference_in_changes_between_members_as_percent_of_their_mean_size": 27.0}, "RPBE against r²SCAN+rVV10": {"on_each_member's_sign": {"agree": 3, "disagree": 0}, "on_each_pair's_order": {"agree": 2, "disagree": 1}, "mean_difference": 0.897, "mean_absolute_difference_as_percent_of_the_mean_size": 80.5, "mean_absolute_difference_in_changes_between_members_as_percent_of_their_mean_size": 107.9}}}, {"quantity": "the reaction energy, in eV", "methods_and_checks": [{"for": ["hydroxylated monoclinic HfO₂(-111), with 2.3 terminal OH and 2.3 bridging OH per nm²", "hydroxylated α-Al₂O₃(0001), with 15.3 bridging OH per nm²"], "about": "Plane-wave PAW DFT on slabs in VASP 6.6.1, with no zero-point terms. A learned potential proposed the structures, r²SCAN+rVV10 converged them, and any other method is a single point on those. This sort of step hasn't been checked against measurements. Where 17 of our saddles' energies from the gas were set against experiments, mostly for small molecules on silicon and metals, r²SCAN+rVV10 was off by 0.38 eV on average (70% of their mean size), and too low in 16. On the same structures the error was 0.30 eV (55%) in rev-vdW-DF2, 0.28 eV (51%) in RPBE. These checks, and any counts of repeated searches, are from calculations in our DFT code, another code. On our DFT code's structures for 81 cases, VASP's barriers and energies differed from that code's by a mean 0.016 eV in r²SCAN+rVV10 (1.4% of their mean size), by 0.009 eV or less in HSE06-D3(BJ) and RPBE (under 1%), and by 0.031 eV in rev-vdW-DF2 (3%). In the 38 quickest of 64 cases that were repeated whole, r²SCAN+rVV10's values differed by a median 0.013 eV (1%). But three of those searches ended with another path or site, and had values up to fourfold, or 1.5 eV, apart. RPBE has no dispersion term, so can put a state that dispersion binds, as it does a large adsorbed molecule, far too high. The methods' agreement is therefore also counted without it."}, {"for": ["α-cristobalite SiO₂(101) with 4.9 single silanols per nm²"], "about": "Plane-wave PAW DFT on slabs in VASP 6.6.1, with no zero-point terms. A learned potential proposed the structures, r²SCAN+rVV10 converged them, and any other method is a single point on those. This sort of step hasn't been checked against measurements. Where 17 of our saddles' energies from the gas were set against experiments, mostly for small molecules on silicon and metals, r²SCAN+rVV10 was off by 0.38 eV on average (70% of their mean size), and too low in 16. On the same structures the error was 0.30 eV (55%) in rev-vdW-DF2, 0.28 eV (51%) in RPBE. These checks, and any counts of repeated searches, are from calculations in our DFT code, another code. On our DFT code's structures for 81 cases, VASP's barriers and energies differed from that code's by a mean 0.016 eV in r²SCAN+rVV10 (1.4% of their mean size), by 0.009 eV or less in HSE06-D3(BJ) and RPBE (under 1%), and by 0.031 eV in rev-vdW-DF2 (3%). In the 38 quickest of 64 cases that were repeated whole, r²SCAN+rVV10's values differed by a median 0.013 eV (1%). But three of those searches ended with another path or site, and had values up to fourfold, or 1.5 eV, apart. RPBE has no dispersion term, so can put a state that dispersion binds, as it does a large adsorbed molecule, far too high. The methods' agreement is therefore also counted without it. A value “on a cluster” is a hybrid's on the slab, corrected to the named method on a cluster that is cut from it, and so isn't independent of that hybrid's."}], "members": [{"member": "hydroxylated monoclinic HfO₂(-111), with 2.3 terminal OH and 2.3 bridging OH per nm²", "note": "Its own record lists a doubt. In RPBE another of its products lies lower.", "r²SCAN+rVV10": -0.23, "HSE06-D3(BJ)": -0.33, "rev-vdW-DF2": -0.2, "RPBE": 0.36}, {"member": "hydroxylated α-Al₂O₃(0001), with 15.3 bridging OH per nm²", "note": "Its own record lists a doubt. Its largest rise ends at a product far above its lowest.", "r²SCAN+rVV10": 0.76, "HSE06-D3(BJ)": 0.7, "rev-vdW-DF2": 0.75, "RPBE": 1.63}, {"member": "α-cristobalite SiO₂(101) with 4.9 single silanols per nm²", "note": "In RPBE another of its products lies lower.", "r²SCAN+rVV10": -0.21, "HSE06-D3(BJ)": -0.25, "rev-vdW-DF2": -0.2, "RPBE": 0.33}], "agreement": {"margin": 0.03, "all methods but RPBE": {"on_each_member's_sign": {"agree": 3, "disagree": 0}, "on_each_pair's_order": {"agree": 2, "disagree": 0, "too_close_to_tell": 1}}, "all methods": {"on_each_member's_sign": {"agree": 1, "disagree": 2}, "on_each_pair's_order": {"agree": 2, "disagree": 0, "too_close_to_tell": 1}}, "HSE06-D3(BJ) against r²SCAN+rVV10": {"on_each_member's_sign": {"agree": 3, "disagree": 0}, "on_each_pair's_order": {"agree": 2, "disagree": 0, "too_close_to_tell": 1}, "mean_difference": -0.0667, "mean_absolute_difference_as_percent_of_the_mean_size": 16.7, "mean_absolute_difference_in_changes_between_members_as_percent_of_their_mean_size": 6.1}, "rev-vdW-DF2 against r²SCAN+rVV10": {"on_each_member's_sign": {"agree": 3, "disagree": 0}, "on_each_pair's_order": {"agree": 2, "disagree": 0, "too_close_to_tell": 1}, "mean_difference": 0.01, "mean_absolute_difference_as_percent_of_the_mean_size": 4.2, "mean_absolute_difference_in_changes_between_members_as_percent_of_their_mean_size": 4.0}, "RPBE against r²SCAN+rVV10": {"on_each_member's_sign": {"agree": 1, "disagree": 2}, "on_each_pair's_order": {"agree": 2, "disagree": 0, "too_close_to_tell": 1}, "mean_difference": 0.667, "mean_absolute_difference_as_percent_of_the_mean_size": 166.7, "mean_absolute_difference_in_changes_between_members_as_percent_of_their_mean_size": 33.3}}}]}